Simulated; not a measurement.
{"formula": "Rh", "space_group": "P6_3/mmc", "property": "optical response and colour of a metal", "method": {"name": "r²SCAN", "program": "dft", "known_error": "In our tests on 21 metals, its reflectance near 633 nm missed the measured one by 4 percentage points in the median, but by 19 to 28 in copper, TiN and AuAl₂, and in an earlier test by 38 in VN."}, "notes": ["The spectrum is that of independent particles, without local fields or spin–orbit coupling. The free electrons' damping isn't calculated, but taken as 0.1 eV. The transitions between bands are smeared by 0.1 eV, and their lifetimes, which would smooth peaks and dips, are left out.", "A reflectance is a flat surface's at normal incidence, and the colour is that of its mirror reflection in daylight. They and ε are means over polarisations. The film is free-standing and has that mean ε, and the sunlight is AM1.5G. The sphere is far smaller than the wavelength, and a value for a range is a mean over photon energy. The dip is the lowest clear local minimum from 390 to 750 nm, and its place is only rough.", "The lowest plasmon is taken as the first energy at which ε₁ rises through zero with an ε₂ under 2, or under 5 if that zero is sharp. The strongest peak of energy loss can lie far higher. Over 8 eV ε₁ often grazes zero, so the plasmon can be many eV wide, and another zero could have counted. Its energy hasn't been tested against measurement."], "caution": "The crystal's structure or ground state is in some doubt; see the notes after the results.", "structure": {"cell": {"a": 2.701, "c": 4.356}, "sites": [["Rh", "2c", "1/3", "2/3", 0.25]], "relaxed_in": "r²SCAN", "starting_structure": "a calculated one from the Alexandria database"}, "values": {"unscreened_plasma_energy_of_free_electrons_eV": 8.5, "least_unscreened_plasma_energy_over_polarisations_eV": 8.02, "polarisation_of_plasmon_and_onset": "along c", "lowest_plasmon_eV": 9.27, "interband_onset_eV": null, "reflectance_percent": {"450 nm": 77, "550 nm": 77, "633 nm": 79, "650 nm": 78}, "permittivity_at_633_nm": {"ε1": -30, "ε2": 39}, "dip_in_reflectance": {"wavelength_nm": 490, "reflectance_percent": 73}, "interband_ε2": {"0.5 eV": 149, "0.75 eV": 94, "1 eV": 70, "1.25 eV": 52, "1.5 eV": 49, "2 eV": 36, "3 eV": 17, "5 eV": 4.7}, "plasmonic_quality_−ε1/ε2_at_633_nm": 0.77, "colour_CIELAB": {"L*": 90, "a*": 1, "b*": 1, "C*": 2}, "sunlight_absorbed_by_an_opaque_piece_percent": 20, "daylight_through_a_10_nm_film_percent": 10, "width_of_hyperbolic_range_eV": 0.0, "absorption_of_a_small_sphere_in_water_um2_per_um3": {"400 to 700 nm": 6.4, "700 to 1350 nm": 1.8}, "mean_interband_ε2_from_800_to_2500_nm": 77}, "measured": ["Measured on Rh (Fm-3m): plasma energy 4.16 eV (from infrared Drude fit, optical).", "Measured on Rh (Fm-3m): plasma energy 5.19 eV (from infrared Drude fit, optical)."], "ground_state": {"method": "r²SCAN", "program": "dft", "energy_above_hull_meV_per_atom": 46, "magnetic_order": "none"}, "notes_on_the_results": {"notes": ["The free electrons' plasma energy is 8.50 eV (8.0 across c and 9.4 along c). The plasmon is given for light polarised along c, where the crystal conducts best. With the transitions between bands, the lowest plasmon lies at 9.27 eV, where that polarisation's ε₁ rises through zero and ε₂, with the free electrons' part, is 0.87.", "For light polarised along c, the ε₂ of the transitions between bands is already over 1 at 0.3 eV, the lowest energy that is looked at, so no onset is given. A clear window, in which it stays under 1 just above the plasmon, is looked for only where the plasmon lies under 5 eV.", "At 633 nm, depending on the polarisation, it reflects 77% across c and 81% along c, a contrast of 4 points.", "The absorption of a small sphere of it in water has no strong, clear peak between 0.5 and 5 eV, but rises to 66 μm² per μm³ by 5 eV. The sphere's plasmon needs ε₁ near −3.5 and a small ε₂.", "The remaining notes are on the crystal's structure and ground state.", "Another structure of this formula, a measured one (COD 9008482) in space group Fm-3m, lies 46 meV per atom below the crystal."]}, "run_times": {"this_property": ["r²SCAN single point with independent-particle optics (2 atoms, 2,560 k-points, 20 empty bands): 2.0 min on 4 vCPUs (AMD EPYC)."]}}